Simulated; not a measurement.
{"formula": "(NH4)2Mn(H2P2O7)2·2H2O", "space_group": "P-1", "property": "orbital make-up of the electronic states", "method": {"name": "r²SCAN+U+rVV10 (U = 1.7 eV on Mn), with Löwdin's projections of the states", "program": "our DFT code", "known_error": "In our tests on eleven compounds of Cr to Ni, VASP's U, which acts on other orbitals than our DFT code's, gave the d states 1 to 9 points more of the valence edge, in one made the lowest empty state another band's, and moved the d states' centre up by up to 0.4 eV and the anion's p down by up to 0.6 in the five where those were compared, while another choice of orbitals often changes a share by 10 to 60% of itself."}, "notes": ["Our DFT code projects the states on free atoms' orbitals, made orthogonal by Löwdin's method, and our own script averages over energy, so counts and shares are approximate.", "A shell's centre is the mean energy of the middle 80% of its filled states, over all its element's atoms, and its marks are the means around their 10% and 90% points. Its count includes its share of the bonds, so a formally empty shell has one too.", "What a shell has below the lowest energy that is counted, as in the 2s bands of N, O and F, is left out, so its count can be short.", "Energies are from the valence-band top, and states are counted down to −12 eV. A shell may have gaps between its marks, so its centre is a mean and needn't be a level. Weight in a distant band can pull a mark far out, and the centre too.", "The U lowers the filled states of the shell that it acts on and raises the empty ones, so these figures depend on its size.", "The shares of the highest filled and the lowest empty state are means over any states that are degenerate with them. Those within 0.3 eV can differ, since a flatter band nearby can outweigh that state.", "The remaining notes are on the crystal's structure and ground state.", "In our tests on oxides of divalent Mn or Ni, the gap in r²SCAN with a U was mostly too narrow, by up to 1.8 eV.", "r²SCAN+U+rVV10 can choose the wrong magnetic order, or give one to a crystal that really has none."], "caution": "Some of these results are doubtful; see the notes after them.", "structure": {"cell": {"a": 6.946, "b": 7.309, "c": 7.82, "alpha": 78.63, "beta": 69.38, "gamma": 87.04}, "sites": [["N", "2i", 0.4175, 0.7835, 0.1973], ["H", "2i", 0.1099, 0.2162, 0.6482], ["H", "2i", 0.1233, 0.3464, 0.785], ["H", "2i", 0.2487, 0.4723, 0.035], ["H", "2i", 0.3229, 0.8933, 0.1794], ["H", "2i", 0.3521, 0.6617, 0.1949], ["H", "2i", 0.4373, 0.7727, 0.3236], ["H", "2i", 0.4119, 0.2203, 0.4365], ["H", "2i", 0.4421, 0.1931, 0.9083], ["Mn", "1a", 0, 0, 0], ["P", "2i", 0.153, 0.2346, 0.267], ["P", "2i", 0.267, 0.7096, 0.7359], ["O", "2i", 0.0498, 0.2398, 0.7754], ["O", "2i", 0.0893, 0.7355, 0.645], ["O", "2i", 0.1936, 0.1127, 0.1229], ["O", "2i", 0.2187, 0.1599, 0.4301], ["O", "2i", 0.2439, 0.5123, 0.8459], ["O", "2i", 0.2553, 0.4312, 0.1678], ["O", "2i", 0.2631, 0.8608, 0.8413], ["O", "2i", 0.4579, 0.7302, 0.5517]], "relaxed_in": "r²SCAN+U+rVV10 (U = 1.7 eV on Mn)", "starting_structure": "a measured one from the Crystallography Open Database"}, "values": {"filled_shells": {"N 2p": {"electrons_per_atom": 4.2, "centre_eV": -8.44, "lower_mark_eV": -8.9, "upper_mark_eV": -6.1}, "H 1s": {"electrons_per_atom": 0.4, "centre_eV": -8.63, "lower_mark_eV": -9.5, "upper_mark_eV": -6.9}, "Mn 3d": {"electrons_per_atom": 5.2, "centre_eV": -1.86, "lower_mark_eV": -4.9, "upper_mark_eV": -0.1}, "P 3p": {"electrons_per_atom": 1.1, "centre_eV": -6.88, "lower_mark_eV": -9.9, "upper_mark_eV": -3.9}, "O 2p": {"electrons_per_atom": 5.0, "centre_eV": -4.65, "lower_mark_eV": -8.6, "upper_mark_eV": -2.4}}, "shares_within_0.3_eV_of_the_valence_band_top_percent": {"Mn 3d": 64, "O 2p": 30, "P 3p": 1, "the rest": 5}, "shares_within_0.3_eV_of_the_conduction_band_bottom_percent": {"H 1s": 35, "O 2p": 3, "the rest": 61}, "shares_of_the_highest_filled_state_percent": {"Mn 3d": 62, "O 2p": 32, "P 3p": 1, "the rest": 5}, "shares_of_the_lowest_empty_state_percent": {"H 1s": 35, "O 2p": 2, "the rest": 63}, "other_spins_edge_below_the_valence_band_top_eV": 1.91, "other_spins_edge_above_the_conduction_band_bottom_eV": 0.11, "top_and_bottom_have_opposite_spins": false}, "ground_state": {"method": "r²SCAN+U+rVV10", "program": "our DFT code", "energy_above_hull_meV_per_atom": 5, "magnetic_order": "ferromagnetic", "kind_of_order_is_decided_in_this_method": false}, "notes_on_the_results": {"notes": ["The rest of the states lies in shells that aren't named, such as most elements' outer s, or in no orbital, as between the atoms. At the conduction-band bottom it is so large that the named shells are a poor description. Most metals' empty p shells aren't projected on, so their neighbours' counts and shares take in part of that weight.", "The remaining notes are on the crystal's structure and ground state.", "Its volume ends 5% smaller than in the measured structure from which it began. The calculation leaves out thermal and zero-point expansion.", "The magnetic order is undecided, since the lowest states are too close to rank with confidence.", "The gap depends on the order: in r²SCAN+U+rVV10 and on the same k-points, another state, with opposed spins and no net moment, has a gap that is 0.08 eV wider."]}, "run_times": {"this_property": ["Our DFT code, r²SCAN+U+rVV10 single point with density of states (39 atoms, 4×4×4 k-mesh, 576-point k-mesh for the density of states, spin-polarised): 8.5 min on 16 vCPUs (Intel Xeon)."]}}